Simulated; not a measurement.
{"formula": "TlU3O9", "space_group": "Cmmm", "property": "effective masses", "method": {"name": "r²SCAN+U without spin–orbit coupling or phonons, as the bare bands' conductivity masses, averaged over each edge's carriers at 300 K", "program": "The DFT code and BoltzTraP2 26.3.1"}, "notes": ["A carrier's mass is the harmonic mean over directions.", "The distance to the next band is the least at one k-point, among the states within 0.1 eV of the edge.", "The moments are held in their order, which a real crystal may have lost at 300 K. Another order, even of nearly the same energy, can halve or double a heavy mass.", "Values are capped at 50 mₑ. A heavier mass is only rough, and the interpolation's noise can make it far too light.", "These masses can depend strongly on the U, and with the same U two codes differed by a quarter in one of our tests. Real carriers in such a crystal may hop as small polarons, which are left out.", "In reality an actinide's 5f bands are much changed by spin–orbit coupling and by correlation, which are left out, so the figures for any edge that is made of them are only a rough guide.", "The remaining notes are on the crystal's structure and ground state.", "The ground state's moments on uranium are the spins alone, without the orbital moments that spin–orbit coupling brings. The real moments on uranium, and their order, may be quite different, or they may vanish.", "In our tests on UO₂, CeO₂ and CeF₃, the gap in r²SCAN+U was about 1 to 3 eV too narrow (against the measured gaps in Chen and Kaltsoyannis, J. Phys. Chem. C 126, 11426, 2022; Lukens et al., Chemical Science, 2023; and Itoh et al., Journal of Luminescence, 2009).", "With spin–orbit coupling a gap in r²SCAN+U is usually too narrow, so it needn't be nearer the real one than the gap without.", "r²SCAN+U can choose the wrong magnetic order, or give one to a crystal that really has none.", "With a U, an order of the f orbitals can distort a crystal far more than it really does."], "caution": "Some of these results are doubtful; see the notes after them.", "values": {"electron_mass_mₑ": 24, "electron_masses_by_direction_mₑ": {"along a": 16, "along c": 21, "along b": "over 50"}, "electron_density_of_states_mass_mₑ": 13, "effective_density_of_conduction_states_at_300_K_per_cm3": 1.2e+21, "distance_to_the_next_conduction_band_of_its_spin_eV": 0.0, "hole_mass_mₑ": "over 50", "hole_masses_by_direction_mₑ": {"along a": "over 50", "along b": "over 50", "along c": "over 50"}, "hole_density_of_states_mass_mₑ": 27, "effective_density_of_valence_states_at_300_K_per_cm3": 3.5e+21, "distance_to_the_next_valence_band_of_its_spin_eV": 0.82}, "structure": {"cell": {"a": 8.106, "b": 13.835, "c": 4.167}, "sites": [["Tl", "2a", 0, 0, 0], ["U", "2c", 0.5, 0, 0.5], ["U", "4f", 0.25, 0.25, 0.5], ["O", "2b", 0.5, 0, 0], ["O", "4e", 0.25, 0.25, 0], ["O", "4j", 0, 0.2102, 0.5], ["O", "8q", 0.1981, 0.3937, 0.5]], "relaxed_in": "r²SCAN+U (U = 1 eV on uranium)", "starting_structure": "a calculated one from the Alexandria database"}, "ground_state": {"method": "r²SCAN+U", "program": "dft", "energy_above_hull_meV_per_atom": 36, "magnetic_order": "antiferromagnetic"}, "notes_on_the_results": {"notes": ["Electrons: 16.0 mₑ along a, 20.6 along c and 84 along b, with a harmonic mean of 24.4. Their density-of-states mass, with all bands and valleys, is 12.9 mₑ. At the edge's own wavevector, the next band of its spin lies 0.08 eV higher. Among the states within 0.1 eV of the edge, that vertical distance falls to zero.", "Holes: 790 mₑ along a, 2600 along b and 15000 along c, with a harmonic mean of 1800. Their density-of-states mass, with all bands and valleys, is 26.9 mₑ. At the edge's own wavevector, the next band of its spin lies 1.06 eV lower. Among the states within 0.1 eV of the edge, that vertical distance falls to about 0.82 eV.", "The gap of these bands, 1.43 eV, is well under HSE06's, 2.80, so their edges may be other states than the real ones, or have other shapes.", "The magnetic cell is twice as large as the crystal's primitive cell. That folds the bands, so the next band can be the same one, brought from another wavevector.", "The remaining notes are on the crystal's structure and ground state.", "The crystal's relaxation began in space group P6/mmm with 13 atoms in the primitive cell, and didn't keep that symmetry."], "on_the_method": {"known_error": "We have no test on magnets or on bands as narrow as its electrons' and holes', whose masses depend strongly on the functional and the U, and whose real carriers often hop as small polarons."}}, "run_times": {"this_property": ["r²SCAN+U single point with band energies, 5 runs (26 atoms, 90 k-points, spin-polarised): from 69 s (bands at 27 k-points) to 6.8 min (bands at 320 k-points) on 16 vCPUs, summing to 20 min.", "BoltzTraP2, band interpolation and Boltzmann transport (26 atoms, 22 bands, 197 irreducible k-points): 6 s on 4 vCPUs (AMD EPYC).", "Together these used 5.3 vCPU-hours."]}}